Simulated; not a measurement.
{"formula": "C14H13N5O5", "space_group": "P-1", "property": "point defect", "of": {"defect": "S on O's site", "site": ["O", "2i", 0.3491, 0.4315, 0.1845]}, "method": {"name": "DD-RSH-CAM supercell at one k-point, with the atoms held where r²SCAN+rVV10 left them after a search in PBEsol, and corrected for its size", "program": "VASP 6.6.1, with our DFT code for the band gap and the permittivities, and pydefect 0.10.1 for the correction"}, "notes": ["An electron that might trap itself beside it wasn't sought. Only the nearest neighbours are listed, so longer bonds may be left out.", "In our tests on nine oxides of Zn, Cd or main-group metals, DD-RSH-CAM's gap was always wider than the measured one, by 0.7 eV on average. So this gap may be too wide, and levels may lie nearer one edge or both than is given."], "caution": "Some of these results are doubtful; see the notes after them.", "values": {"host_band_gap_eV": 3.96, "stable_charges": [0], "further_charges_may_be_stable": true, "transition_levels": []}, "structure": {"cell": {"a": 5.814, "b": 7.672, "c": 16.149, "alpha": 82.38, "beta": 81.01, "gamma": 86.44}, "sites": [["C", "2i", 0.0386, 0.4538, 0.1149], ["C", "2i", 0.0309, 0.4839, 0.807], ["C", "2i", 0.0707, 0.2212, 0.5222], ["C", "2i", 0.1015, 0.9716, 0.1008], ["C", "2i", 0.1086, 0.0574, 0.2458], ["C", "2i", 0.1638, 0.5025, 0.2333], ["C", "2i", 0.2074, 0.5481, 0.312], ["C", "2i", 0.2184, 0.9768, 0.1768], ["C", "2i", 0.2306, 0.6957, 0.5524], ["C", "2i", 0.2702, 0.4042, 0.1132], ["C", "2i", 0.2946, 0.6253, 0.4679], ["C", "2i", 0.4195, 0.9938, 0.319], ["C", "2i", 0.4413, 0.9012, 0.1822], ["C", "2i", 0.458, 0.0918, 0.7459], ["H", "2i", 0.0645, 0.8803, 0.7543], ["H", "2i", 0.0425, 0.9307, 0.9016], ["H", "2i", 0.0679, 0.5584, 0.9327], ["H", "2i", 0.071, 0.1539, 0.3956], ["H", "2i", 0.0316, 0.8422, 0.1014], ["H", "2i", 0.225, -0.0063, 0.0426], ["H", "2i", 0.2029, 0.4383, 0.7813], ["H", "2i", 0.2862, 0.1503, 0.7392], ["H", "2i", 0.3245, 0.4825, 0.4751], ["H", "2i", 0.3726, 0.5014, 0.3328], ["H", "2i", 0.4523, 0.6858, 0.4325], ["H", "2i", 0.4933, 0.0059, 0.3755], ["H", "2i", 0.4667, 0.1624, 0.8703], ["O", "2i", 0.255, 0.1566, 0.5399], ["O", "2i", 0.3491, 0.4315, 0.1845], ["O", "2i", 0.3592, 0.322, 0.9832], ["O", "2i", 0.3431, 0.6752, 0.6106], ["O", "2i", 0.381, 0.7292, 0.931], ["N", "2i", 0.0202, 0.7852, 0.5514], ["N", "2i", 0.0481, 0.6409, 0.3539], ["N", "2i", 0.0901, 0.6784, 0.4281], ["N", "2i", 0.2063, 0.0664, 0.3147], ["N", "2i", 0.4264, 0.3278, 0.0521]], "relaxed_in": "r²SCAN+rVV10", "starting_structure": "a measured one from the Crystallography Open Database"}, "ground_state": {"method": "r²SCAN+rVV10", "program": "our DFT code", "energy_above_hull_meV_per_atom": 346, "magnetic_order": "none"}, "notes_on_the_results": {"notes": ["Charges from +2 to −2 were calculated, in a supercell of 148 atoms whose images lie 9.3 Å apart. There, at one mean-value k-point, away from Γ, VASP relaxed 18 defect structures with PBEsol, and then, with r²SCAN+rVV10, the best at each charge that the defect held. A relaxation stops, often at its first step in the second functional, once it is predicted to gain under 4 meV more in the first or 8 meV in the second, and that gain is counted. One that runs out of steps may have up to 50 meV left. The size correction (after Kumagai and Oba) uses a static permittivity of 2.7 to 6.2 by axis. Of three sites it is on the one that is lowest at a charge of 0, by 0.16 and 0.87 eV in PBEsol. Its other charges were started only there, and on another site its levels may differ. Of the five sites that O has, only three were calculated.", "VASP then ran DD-RSH-CAM on three of the defect's structures and on the perfect cell, with the atoms held. Those are the states that were stable in r²SCAN or might become so, and the hybrid hasn't tested any other charge. The valence-band top is the perfect cell's highest level, moved by r²SCAN's step from its k-point to the true top, and the gap of 4.0 eV is DD-RSH-CAM's by our DFT code. DD-RSH-CAM's share of exact exchange falls from 100% at short range to 32% at long range, which is the inverse of the crystal's electronic permittivity, and is half way between at 0.4 Å.", "A charge of −1 isn't counted, since its last carriers may belong to the host, and stay near the defect only in so small a cell. But it may be a real state of the defect.", "As the Fermi level rises through the gap, the defect's charge seems to go from 0 to −1. (0/−1) isn't settled, and came out 3.65 eV above the valence-band top and 0.31 eV below the conduction-band bottom. No positive state was found to be stable in the gap.", "Counting from the valence-band top, the study from r²SCAN+rVV10's energies, in HSE06's gap of 2.6 eV, has no level in the gap.", "At a charge of 0, it has 2 C at 1.71 Å, where O had 2 C at 1.36 Å, and lies 0.5 Å off the site. At a charge of −1, with one unpaired electron and 58% of the atoms' spin on two N, two O and two C, it has 2 C at 1.71 Å, where O had 2 C at 1.36 Å, and lies 0.6 Å off the site.", "At a charge of −1, DD-RSH-CAM leaves a force of 2.4 eV/Å, net of any in the perfect cell, on an atom, so that state might gain up to some tenths of an eV by relaxing.", "The remaining notes are on the crystal's structure and ground state.", "Its volume ends 5% smaller than in the measured structure from which it began. The calculation leaves out thermal and zero-point expansion.", "In our tests on crystals of molecules, so narrow a gap in r²SCAN+rVV10 was typically 25 to 40% narrower than HSE06's, which may itself be too narrow."], "on_the_method": {"known_error": "This sort of defect wasn't checked systematically, but donors' levels deeper than 0.1 eV were 0.4 eV from measured ones on average, and anion vacancies' 0.2 eV."}}, "run_times": {"this_property": ["Our DFT code, r²SCAN DFPT permittivity and Born charges with their ground state (74 atoms, 24 k-points, further k-points of its own for the field's response): 99 s on 16 vCPUs (Intel Xeon).", "Our DFT code, RPA@r²SCAN dielectric matrix at one q-point with its ground state (74 atoms, 2 k-points, 2,939 empty bands, 100 eV screening cutoff): 10 min on 16 vCPUs (Intel Xeon).", "Our DFT code, DD-RSH-CAM single point (74 atoms, 18 k-points): 7.4 min on 32 vCPUs (Intel Xeon).", "Our DFT code, DD-RSH-CAM's screened stand-in single point with band energies (74 atoms, 18 k-points, bands at 3 k-points): 12 min on 32 vCPUs (Intel Xeon).", "Our DFT code, r²SCAN single point, 2 runs (74 atoms): 9 s (18 k-points) and 33 s (60 k-points) on 16 vCPUs (AMD EPYC).", "Our DFT code, r²SCAN single point with band energies, 3 runs (74 atoms): from 17 s (32 k-points, bands at 4 k-points) to 26 s (18 k-points, bands at 72 k-points) on 16 vCPUs (AMD EPYC), summing to 65 s.", "Our DFT code, HSE06 single point with band energies (74 atoms, 18 k-points, bands at 3 k-points): 6.3 min on 32 vCPUs (AMD EPYC).", "Our DFT code, r²SCAN DFPT Γ-point phonons, permittivity and Born charges with their ground state (74 atoms, 24 k-points, further k-points of its own for the field's response): 3.7 min on 16 vCPUs (AMD EPYC).", "pydefect, finite-size charge corrections, 17 runs: 2 to 4 s each on 4 vCPUs, summing to 45 s.", "Its runs, timed or not, include those on the perfect crystal, and the semilocal search for the defect's structures."]}}